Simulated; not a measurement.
{"formula": "PdTe", "space_group": "R3m", "property": "surface energy and work function", "of": {"face": "(1 0 -1 0)", "terminations": ["Pd, with 2 Te (out of 3 Te) at 0.55 Å and 2 Pd at 2.47 Å beneath it as cut", "Te (out of 3 Te), with 2 Pd at 1.37 Å beneath it as cut"]}, "method": {"name": "r²SCAN on a slab", "program": "dft", "known_error": "In our r²SCAN tests, work functions were 0.2 eV too low on average and up to 0.7 (37 faces of 16 crystals), and five elements' mean surface energies within 21% of measurement; compounds' are untested."}, "notes": ["The surface stress is rough: in our test on one face of a metal, it went from 0.8 to 1.9 N/m with the mesh and the thickness.", "The cut isn't flat, but goes round some atoms.", "The cut breaks 9.5 Pd–Te (2.69 Å) bonds per nm², for the two new faces together.", "The slab's two sides differ, so its energy and stress are their means, and any pair of numbers is in the order of the terminations.", "The slab is bare and stoichiometric. A learned potential (PET-OMat) chose its cut and starting positions, from which r²SCAN relaxed it, with its middle held. A reconstruction may have been missed, and no other thickness was tried.", "The values leave out spin–orbit coupling."], "structure": {"cell": {"a": 11.194, "c": 3.769}, "sites": [["Pd", "9b", 0.0848, 0.9152, 0], ["Te", "9b", 0.2202, 0.7798, 0.154]], "relaxed_in": "r²SCAN", "starting_structure": "a calculated one from the Open Quantum Materials Database", "slab": {"atoms": 30, "thickness_A": 16.2, "surface_cell": {"a": 3.77, "b": 11.19, "gamma": 90.0}}}, "values": {"mean_surface_energy_J_per_m2": 0.51, "work_function_eV": [4.95, 4.87], "mean_tensile_surface_stress_averaged_over_directions_N_per_m": 0.9, "outer_atoms_move_out_from_slab_middle_A": [{"Pd": -0.13}, {"Te": -0.01}]}, "ground_state": {"method": "r²SCAN", "program": "dft", "energy_above_hull_meV_per_atom": 5, "magnetic_order": "none"}, "run_times": {"this_property": ["The learned potential PET-OMat, first guess at the structure, which DFT may not use (6 atoms): 8 s on 4 vCPUs (Intel Xeon).", "The learned potential PET-OMat, screening and relaxations of candidate slabs, 3 runs (at most 112 atoms): from 55 s (1 face) to 3.5 min (12 faces) on 16 vCPUs, summing to 5.5 min.", "r²SCAN relaxation in a fixed cell, 3 runs (cell with vacuum): from 38 s (18 atoms, 60 k-points, 4 steps) to 77 s (30 atoms, 36 k-points, 5 steps) on 16 vCPUs (AMD EPYC), summing to 3.0 min.", "r²SCAN single point, 3 runs (cell with vacuum): from 53 s (18 atoms, 135 k-points) to 61 s (30 atoms, 75 k-points) on 16 vCPUs (AMD EPYC), summing to 2.8 min.", "r²SCAN single point, 3 runs (6 atoms): from 1.7 min (1,539 k-points) to 2.6 min (1,620 k-points) on 4 vCPUs (AMD EPYC), summing to 6.9 min.", "Together these used 3.5 vCPU-hours.", "These runs were for 3 cuts of its faces together."]}}